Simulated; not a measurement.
{"formula": "KNaS", "space_group": "Pnma", "property": "Seebeck coefficient against doping and temperature", "of": {"carriers": "holes"}, "method": {"name": "Boltzmann equation at a constant relaxation time, on r²SCAN's bands with spin–orbit coupling", "program": "The DFT code and BoltzTraP2 26.3.1", "known_error": "In our only tests with gaps over 1 eV in r²SCAN, on three oxides and TiCoSb, whose gaps reach 2.2 eV, it fell short of all 14 measured coefficients, typically by a third. Our checks add no k-points between the lines that a note describes, so a value can occasionally be off by several times what they show, above all where many bands cross near an edge, as in a supercell."}, "notes": ["Each mass is that of one parabolic band with as many holes and the same conductivity or Seebeck coefficient.", "The values without an axis are for grains of all orientations side by side.", "While one sign of carrier conducts, the coefficient depends on how the relaxation time changes with energy, and not on its length. The second set of values has scattering in proportion to the density of states, which in doped crystals missed measurements by more, nearly always falling short, and sometimes had the wrong sign.", "Doping only moves the Fermi level in the static crystal's bands, which is crude at 10²¹ per cm³. Phonon drag and polarons are left out, and whether the crystal can be so doped or so heated isn't calculated.", "The remaining notes are on the crystal's structure and ground state.", "The gap in r²SCAN is typically 20 to 30% too narrow, by our tests."], "caution": "Some of these results are doubtful; see the notes after them.", "values": {"net_doping_per_cm3": [1e+18, 1e+19, 1e+20, 1e+21], "seebeck_coefficient_microvolt_per_K": {"300 K": [661, 464, 275, 124], "600 K": [778, 580, 383, 198], "900 K": [838, 639, 442, 249]}, "seebeck_coefficient_with_scattering_by_density_of_states_microvolt_per_K": {"300 K": [566, 369, 182, 52], "600 K": [687, 489, 294, 118], "900 K": [758, 559, 362, 174]}, "seebeck_coefficient_by_axis_microvolt_per_K": {"a": {"300 K": [630, 432, 245, 103], "600 K": [743, 544, 348, 164], "900 K": [807, 609, 411, 221]}, "b": {"300 K": [710, 512, 319, 154], "600 K": [819, 621, 424, 233], "900 K": [865, 666, 468, 272]}, "c": {"300 K": [667, 470, 278, 114], "600 K": [766, 568, 370, 182], "900 K": [825, 626, 429, 236]}}, "conductivity_over_relaxation_time_1e18_per_ohm_m_s": {"300 K": [0.0083, 0.082, 0.79, 6.5], "600 K": [0.0057, 0.057, 0.56, 5.0], "900 K": [0.0042, 0.042, 0.42, 3.9]}, "conductivity_over_relaxation_time_by_axis_1e18_per_ohm_m_s": {"a": {"300 K": [0.011, 0.11, 1.0, 7.0], "600 K": [0.0059, 0.059, 0.58, 4.7], "900 K": [0.0037, 0.037, 0.37, 3.2]}, "b": {"300 K": [0.0066, 0.066, 0.67, 7.0], "600 K": [0.0065, 0.065, 0.65, 6.5], "900 K": [0.0057, 0.057, 0.57, 5.5]}, "c": {"300 K": [0.0069, 0.069, 0.68, 5.7], "600 K": [0.0046, 0.046, 0.45, 4.0], "900 K": [0.0032, 0.032, 0.32, 2.9]}}, "fermi_level_below_the_valence_band_top_eV": {"300 K": [-0.13, -0.07, -0.01, 0.08], "600 K": [-0.34, -0.22, -0.1, 0.04], "900 K": [-0.57, -0.39, -0.21, -0.03]}, "conductivity_mass_in_electron_masses": {"300 K": [3.4, 3.4, 3.6, 4.3], "600 K": [4.9, 5.0, 5.0, 5.6], "900 K": [6.7, 6.7, 6.8, 7.2]}, "seebeck_mass_in_electron_masses": {"300 K": [3.7, 3.7, 3.9, 4.7], "600 K": [4.5, 4.5, 4.6, 4.7], "900 K": [4.8, 4.8, 4.8, 4.8]}, "highest_power_factor_over_relaxation_time_1e10_W_per_m_K2_s": {"300 K": 10, "600 K": 20, "900 K": 24}, "doping_at_that_power_factor_per_cm3": {"300 K": 9e+20, "600 K": 1e+21, "900 K": 1e+21}, "seebeck_coefficient_at_that_power_factor_microvolt_per_K": {"300 K": 129, "600 K": 198, "900 K": 249}, "gap_of_these_bands_eV": 3.21}, "structure": {"cell": {"a": 7.783, "b": 4.632, "c": 8.297}, "sites": [["K", "4c", 0.0121, 0.25, 0.1845], ["Na", "4c", 0.146, 0.25, 0.5757], ["S", "4c", 0.282, 0.25, 0.8953]], "relaxed_in": "r²SCAN", "starting_structure": "a calculated one from the Materials Project"}, "ground_state": {"method": "r²SCAN", "program": "dft", "energy_above_hull_meV_per_atom": 0, "magnetic_order": "none"}, "notes_on_the_results": {"notes": ["The bands have a gap of 3.21 eV, against a gap of 3.22 eV without spin–orbit coupling.", "Within 0.3 eV of their top, the valence bands have maxima at Γ (one valley), at Γ (one valley, 0.05 eV lower), at Γ (one valley, 0.12 eV lower), at the zone-boundary point k = (0, 0, 0.5) (one valley, shared by 2 bands, 0.20 eV lower) and further off at other points. Here k is in the reciprocal axes of the conventional cell. Valleys with a barrier of under 15 meV between them count as one. Where two bands cross, the interpolation can make the crossing look like a valley.", "The sums count the calculated bands' states within 1.2 eV of the band edges, with BoltzTraP2's limit on the Fermi function's argument (fd._FD_XMAX) set to 60. For the second set, our script finds the mean squared velocity at each energy in bins of 0.005 meV, on up to eight randomly shifted k-meshes.", "BoltzTraP2 interpolated the bands from 274 k-points that symmetry leaves distinct, and misses further points near the edges by about 1 meV. The crystal's lattice planes lie up to 8.3 Å apart, so each k-point near a band edge was put on a line of 16 across the zone, at right angles to those planes. As a check, the sums were repeated with lines of half as many, and with a Fourier series that is smoother from one line to the next, each time with other random shifts. That changes the given tables of Seebeck coefficients and conductivities by 4% or less, with a coefficient's size taken as at least 86 μV/K and at most 500.", "The highest power factor is sought among the dopings of 10¹⁷ to 10²¹ per cm³ that give the coefficient the carriers' own sign, and leave the Fermi level within 0.5 eV of the gap. At 600 and 900 K it is still rising at one of those limits."]}, "run_times": {"this_property": ["r²SCAN+SOC single point with band energies, 3 runs (12 atoms, 45 k-points): from 13 s (bands at 35 k-points) to 17 s (bands at 49 k-points) on 16 vCPUs (AMD EPYC), summing to 44 s.", "r²SCAN+SOC single point with band energies (12 atoms, 45 k-points, bands at 189 k-points): 59 s on 16 vCPUs (Intel Xeon).", "BoltzTraP2, band interpolation and Boltzmann transport, 3 runs (12 atoms, 12 bands): from 11 s (274 irreducible k-points) to 16 s (194 irreducible k-points) on 4 vCPUs (AMD EPYC), summing to 42 s.", "BoltzTraP2, band interpolation and search for valleys (12 atoms, 12 bands, 91 irreducible k-points): 3 s on 4 vCPUs (AMD EPYC).", "Together these used 30 vCPU-minutes."]}}